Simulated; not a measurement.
{"formula": "Ge3As2Se6", "space_group": "R-3m", "property": "Seebeck coefficient against doping and temperature", "of": {"carriers": "holes"}, "method": {"name": "Boltzmann equation at a constant relaxation time, on r²SCAN's bands with spin–orbit coupling and without rVV10", "program": "The DFT code and BoltzTraP2 26.3.1", "known_error": "In our tests on 18 doped crystals with gaps under 1 eV in r²SCAN, it missed 76 measured coefficients by 24 μV/K in the median, and nine in ten by under 100. Our checks add no k-points between the lines that a note describes, so a value can occasionally be off by several times what they show, above all where many bands cross near an edge, as in a supercell."}, "notes": ["Each mass is that of one parabolic band with as many holes and the same conductivity or Seebeck coefficient. Those are of the holes alone, and count the undoped crystal's own among them.", "The values without an axis are for grains of all orientations side by side.", "While one sign of carrier conducts, the coefficient depends on how the relaxation time changes with energy, and not on its length. The second set of values has scattering in proportion to the density of states, which in doped crystals missed measurements by more, nearly always falling short, and sometimes had the wrong sign.", "Doping only moves the Fermi level in the static crystal's bands, which is crude at 10²¹ per cm³. Phonon drag and polarons are left out, and whether the crystal can be so doped or so heated isn't calculated."], "caution": "Some of these results are doubtful; see the notes after them.", "structure": {"cell": {"a": 3.868, "c": 57.085}, "sites": [["Ge", "3a", 0, 0, 0], ["Ge", "6c", 0, 0, 0.2751], ["As", "6c", 0, 0, 0.4504], ["Se", "6c", 0, 0, 0.0863], ["Se", "6c", 0, 0, 0.1919], ["Se", "6c", 0, 0, 0.3621]], "relaxed_in": "r²SCAN+rVV10", "starting_structure": "a calculated one from the Alexandria database"}, "values": {"net_doping_per_cm3": [1e+18, 1e+19, 1e+20, 1e+21], "seebeck_coefficient_microvolt_per_K": {"300 K": [471, 275, 89, 57], "600 K": [80, 304, 200, 94], "900 K": [32, 104, 248, 120]}, "seebeck_coefficient_with_scattering_by_density_of_states_microvolt_per_K": {"300 K": [475, 280, 73, 2], "600 K": [130, 272, 120, 5], "900 K": [22, 75, 151, 25]}, "seebeck_coefficient_by_axis_microvolt_per_K": {"a": {"300 K": [469, 273, 80, 58], "600 K": [56, 284, 179, 96], "900 K": [1, 71, 229, 122]}, "c": {"300 K": [526, 340, 262, 54], "600 K": [354, 484, 322, 90], "900 K": [253, 306, 322, 114]}}, "conductivity_over_relaxation_time_1e18_per_ohm_m_s": {"300 K": [0.095, 0.92, 7.5, 62], "600 K": [0.46, 0.88, 6.9, 54], "900 K": [2.2, 2.3, 6.3, 47]}, "conductivity_over_relaxation_time_by_axis_1e18_per_ohm_m_s": {"a": {"300 K": [0.14, 1.3, 11, 62], "600 K": [0.64, 1.2, 8.9, 57], "900 K": [2.9, 3.0, 7.6, 51]}, "c": {"300 K": [0.0099, 0.096, 1.2, 62], "600 K": [0.11, 0.27, 3.1, 49], "900 K": [0.83, 0.97, 3.8, 39]}}, "undoped_seebeck_coefficient_microvolt_per_K": {"300 K": -17, "600 K": 19, "900 K": 24}, "undoped_seebeck_coefficient_with_scattering_by_density_of_states_microvolt_per_K": {"300 K": 140, "600 K": 79, "900 K": 15}, "undoped_seebeck_coefficient_by_axis_microvolt_per_K": {"a": {"300 K": -15, "600 K": -4, "900 K": -7}, "c": {"300 K": -66, "600 K": 298, "900 K": 246}}, "undoped_conductivity_over_relaxation_time_1e18_per_ohm_m_s": {"300 K": 0.0072, "600 K": 0.45, "900 K": 2.2}, "undoped_conductivity_over_relaxation_time_by_axis_1e18_per_ohm_m_s": {"a": {"300 K": 0.01, "600 K": 0.63, "900 K": 2.9}, "c": {"300 K": 0.00083, "600 K": 0.1, "900 K": 0.82}}, "undoped_carriers_of_each_sign_per_cm3": {"300 K": 3.8e+16, "600 K": 3.1e+18, "900 K": 1.8e+19}, "fermi_level_below_the_valence_band_top_eV": {"300 K": [-0.09, -0.03, 0.06, 0.26], "600 K": [-0.16, -0.11, 0.03, 0.24], "900 K": [-0.17, -0.15, -0.03, 0.21]}, "conductivity_mass_in_electron_masses": {"300 K": [0.3, 0.31, 0.38, 0.45], "600 K": [0.37, 0.37, 0.41, 0.52], "900 K": [0.45, 0.45, 0.47, 0.6]}, "seebeck_mass_in_electron_masses": {"300 K": [0.86, 0.83, 0.68, 1.9], "600 K": [0.93, 0.94, 1.0, 1.7], "900 K": [1.2, 1.2, 1.3, 1.5]}, "highest_power_factor_over_relaxation_time_1e10_W_per_m_K2_s": {"300 K": 22, "600 K": 52, "900 K": 72}, "doping_at_that_power_factor_per_cm3": {"300 K": 6e+20, "600 K": 7e+20, "900 K": 7e+20}, "seebeck_coefficient_at_that_power_factor_microvolt_per_K": {"300 K": 74, "600 K": 117, "900 K": 147}, "with_a_coefficient_of_at_least_100_microvolt_per_K": {"highest_power_factor_over_relaxation_time_1e10_W_per_m_K2_s": {"300 K": 8.6}, "doping_at_that_power_factor_per_cm3": {"300 K": 3e+19}, "seebeck_coefficient_at_that_power_factor_microvolt_per_K": {"300 K": 183}}, "gap_of_these_bands_eV": 0.36}, "ground_state": {"method": "r²SCAN+rVV10", "program": "dft", "energy_above_hull_meV_per_atom": 112, "magnetic_order": "none"}, "notes_on_the_results": {"notes": ["The undoped crystal's own electrons and holes change the coefficient by 10 μV/K or more up to 10¹⁹ per cm³ at 600 K and up to 10²⁰ at 900 K, and the second set's often at heavier doping and lower temperature too. Those values hang on the gap, and on giving electrons and holes the same relaxation time. r²SCAN usually makes a gap too narrow. HSE06 gives these bands a gap of 0.54 eV.", "The bands have a gap of 0.36 eV, against a gap of 0.39 eV without spin–orbit coupling.", "The sums count the calculated bands' states within 1.2 eV of the band edges, with BoltzTraP2's limit on the Fermi function's argument (fd._FD_XMAX) set to 60. For the second set, our script finds the mean squared velocity at each energy in bins of 0.005 meV, on up to eight randomly shifted k-meshes.", "BoltzTraP2 interpolated the bands from 2,695 k-points that symmetry leaves distinct, and misses further points near the edges by about 1 meV. The crystal's lattice planes lie up to 19.0 Å apart, so each k-point near a band edge was put on a line of 16 across the zone, at right angles to those planes. As a check, the sums were repeated with lines of half as many, and with a Fourier series that is smoother from one line to the next, each time with other random shifts. That changes the given tables of Seebeck coefficients and conductivities by 1% or less, with a coefficient's size taken as at least 86 μV/K and at most 500.", "The undoped values hang on the gap, and the coefficient above all on the assumption that electrons and holes have the same relaxation time. At 300 K the two sets disagree even in its sign, so the bands alone don't settle it. At 300 K they hold only for a perfect crystal, since a real one's defects can outnumber so few carriers.", "The highest power factor is sought among the dopings of 10¹⁷ to 10²¹ per cm³ that give the coefficient the carriers' own sign, and leave the Fermi level within 0.5 eV of the gap. At 300 K its coefficient is under 100 μV/K in size, so the carriers' own conduction of heat would leave a poor thermoelectric.", "The remaining notes are on the crystal's structure and ground state.", "In r²SCAN+rVV10, a gap as narrow as this crystal's is often half the real one, or less."]}, "run_times": {"this_property": ["r²SCAN single point, 2 runs (11 atoms): 5 s (49 k-points) and 13 s (196 k-points) on 4 vCPUs (AMD EPYC).", "r²SCAN single point with band energies, 3 runs (11 atoms, 121 k-points): from 9 s (bands at 42 k-points) to 19 s (bands at 65 k-points) on 4 vCPUs (AMD EPYC), summing to 38 s.", "r²SCAN single point with band energies (11 atoms, 121 k-points, bands at 69 k-points): 5 s on 16 vCPUs (AMD EPYC).", "r²SCAN+SOC single point with band energies, 2 runs (11 atoms, 100 k-points): 53 s (bands at 24 k-points) and 2.0 min (bands at 112 k-points) on 4 vCPUs (Intel Xeon 6975P-C).", "r²SCAN+SOC single point with band energies (11 atoms, 100 k-points, bands at 205 k-points): 4 s on one H100 GPU.", "r²SCAN+SOC single point with band energies, 11 runs (11 atoms, 100 k-points): from 57 s (bands at 149 k-points) to 3.4 min (bands at 224 k-points) on 16 vCPUs (Intel Xeon), summing to 24 min.", "BoltzTraP2, band interpolation and Boltzmann transport, 3 runs (11 atoms, 11 bands): from 43 s (1,359 irreducible k-points) to 1.9 min (2,695 irreducible k-points) on 4 vCPUs (AMD EPYC), summing to 4.2 min.", "Together these used 6.9 vCPU-hours and 4 s of an H100."]}}